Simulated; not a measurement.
{"series": "recombinative desorption, as the reaction changes (crystal: Si₀.₇₅Ge₀.₂₅; face: (001)-2×1; cover of the other sites: none; site: neighbouring atoms of two dimers in one row; site's atoms: Ge and Ge; strain: that of growth on Si)", "what_changes": "the reaction", "about": "These values are gathered from the members' own records, and the series may have further members that aren't given here. A pair of members is compared in the methods that have both. The methods disagree on it if two put it in opposite orders, each by more than any stated margin, and it's otherwise too close to tell if one is within that margin. Signs are counted likewise. A percentage is null where the mean size is within the margin. Agreement between methods doesn't show that they're right.", "quantities": [{"quantity": "the barrier from the lowest earlier minimum on the surface to the saddle, in eV", "methods_and_checks": ["Plane-wave PAW DFT on slabs in the DFT code, with no zero-point terms. A learned potential proposed the structures, r²SCAN+rVV10 converged them, and any other method is a single point on those. This sort of step missed our check against measurements. Against 6 measured barriers to the desorption of H₂ from Si, Ge and diamond, and of HCl and HBr from Ge, with zero-point terms added and the lowest of our mechanisms for each, r²SCAN+rVV10 was off by 0.33 eV on average (15% of their mean size), and too high in 4. On the same structures the error was 0.34 eV (15%) in HSE06-D3(BJ), 0.43 eV (19%) in rev-vdW-DF2, 0.49 eV (21%) in RPBE. Of 8 differences over 0.3 eV between those cases, r²SCAN+rVV10 had the right sign in 8, and was off by 0.63 eV (39%) on average. Most of the references rest on desorption peaks with an assumed prefactor, and are uncertain by about 15%. The largest misses, on diamond, are each for one mechanism. RPBE has no dispersion term, so can put a state that dispersion binds, as it does a large adsorbed molecule, far too high. The methods' agreement is therefore also counted without it."], "members": [{"member": "Cl* + H* → HCl(g), at neighbouring atoms of two dimers in one row (Ge–Cl and Ge–H)", "note": "Its own record lists a doubt. Its saddle is very loose, or another motion's.", "r²SCAN+rVV10": 1.41, "HSE06-D3(BJ)": 1.33, "rev-vdW-DF2": 1.17, "RPBE": 1.13}, {"member": "H* + H* → H₂(g), at neighbouring atoms of two dimers in one row (Ge–H and Ge–H)", "r²SCAN+rVV10": 1.44, "HSE06-D3(BJ)": 1.5, "rev-vdW-DF2": 1.21, "RPBE": 1.24}], "agreement": {"margin": 0.03, "all methods but RPBE": {"on_each_member's_sign": {"agree": 2, "disagree": 0}, "on_each_pair's_order": {"agree": 0, "disagree": 0, "too_close_to_tell": 1}}, "all methods": {"on_each_member's_sign": {"agree": 2, "disagree": 0}, "on_each_pair's_order": {"agree": 0, "disagree": 0, "too_close_to_tell": 1}}, "HSE06-D3(BJ) against r²SCAN+rVV10": {"on_each_member's_sign": {"agree": 2, "disagree": 0}, "on_each_pair's_order": {"agree": 0, "disagree": 0, "too_close_to_tell": 1}, "mean_difference": -0.01, "mean_absolute_difference_as_percent_of_the_mean_size": 4.9, "mean_absolute_difference_in_changes_between_members_as_percent_of_their_mean_size": 466.7}, "rev-vdW-DF2 against r²SCAN+rVV10": {"on_each_member's_sign": {"agree": 2, "disagree": 0}, "on_each_pair's_order": {"agree": 0, "disagree": 0, "too_close_to_tell": 1}, "mean_difference": -0.235, "mean_absolute_difference_as_percent_of_the_mean_size": 16.5, "mean_absolute_difference_in_changes_between_members_as_percent_of_their_mean_size": 33.3}, "RPBE against r²SCAN+rVV10": {"on_each_member's_sign": {"agree": 2, "disagree": 0}, "on_each_pair's_order": {"agree": 0, "disagree": 0, "too_close_to_tell": 1}, "mean_difference": -0.24, "mean_absolute_difference_as_percent_of_the_mean_size": 16.8, "mean_absolute_difference_in_changes_between_members_as_percent_of_their_mean_size": 266.7}}}, {"quantity": "the largest rise on the whole way from the reactants to the products, any desorption included, in eV", "methods_and_checks": ["Plane-wave PAW DFT on slabs in the DFT code, with no zero-point terms. A learned potential proposed the structures, r²SCAN+rVV10 converged them, and any other method is a single point on those. This sort of step missed our check against measurements. Against 6 measured barriers to the desorption of H₂ from Si, Ge and diamond, and of HCl and HBr from Ge, with zero-point terms added and the lowest of our mechanisms for each, r²SCAN+rVV10 was off by 0.33 eV on average (15% of their mean size), and too high in 4. On the same structures the error was 0.34 eV (15%) in HSE06-D3(BJ), 0.43 eV (19%) in rev-vdW-DF2, 0.49 eV (21%) in RPBE. Of 8 differences over 0.3 eV between those cases, r²SCAN+rVV10 had the right sign in 8, and was off by 0.63 eV (39%) on average. Most of the references rest on desorption peaks with an assumed prefactor, and are uncertain by about 15%. The largest misses, on diamond, are each for one mechanism. RPBE has no dispersion term, so can put a state that dispersion binds, as it does a large adsorbed molecule, far too high. The methods' agreement is therefore also counted without it."], "members": [{"member": "Cl* + H* → HCl(g), at neighbouring atoms of two dimers in one row (Ge–Cl and Ge–H)", "note": "Its own record lists a doubt.", "r²SCAN+rVV10": 1.74, "HSE06-D3(BJ)": 1.68, "rev-vdW-DF2": 1.45, "RPBE": 1.13}, {"member": "H* + H* → H₂(g), at neighbouring atoms of two dimers in one row (Ge–H and Ge–H)", "r²SCAN+rVV10": 1.44, "HSE06-D3(BJ)": 1.5, "rev-vdW-DF2": 1.21, "RPBE": 1.24}], "agreement": {"margin": 0.03, "all methods but RPBE": {"on_each_member's_sign": {"agree": 2, "disagree": 0}, "on_each_pair's_order": {"agree": 1, "disagree": 0}}, "all methods": {"on_each_member's_sign": {"agree": 2, "disagree": 0}, "on_each_pair's_order": {"agree": 0, "disagree": 1}}, "HSE06-D3(BJ) against r²SCAN+rVV10": {"on_each_member's_sign": {"agree": 2, "disagree": 0}, "on_each_pair's_order": {"agree": 1, "disagree": 0}, "mean_difference": 0.0, "mean_absolute_difference_as_percent_of_the_mean_size": 3.8, "mean_absolute_difference_in_changes_between_members_as_percent_of_their_mean_size": 40.0}, "rev-vdW-DF2 against r²SCAN+rVV10": {"on_each_member's_sign": {"agree": 2, "disagree": 0}, "on_each_pair's_order": {"agree": 1, "disagree": 0}, "mean_difference": -0.26, "mean_absolute_difference_as_percent_of_the_mean_size": 16.4, "mean_absolute_difference_in_changes_between_members_as_percent_of_their_mean_size": 20.0}, "RPBE against r²SCAN+rVV10": {"on_each_member's_sign": {"agree": 2, "disagree": 0}, "on_each_pair's_order": {"agree": 0, "disagree": 1}, "mean_difference": -0.405, "mean_absolute_difference_as_percent_of_the_mean_size": 25.5, "mean_absolute_difference_in_changes_between_members_as_percent_of_their_mean_size": 136.7}}}, {"quantity": "the reaction energy, in eV", "methods_and_checks": ["Plane-wave PAW DFT on slabs in the DFT code, with no zero-point terms. A learned potential proposed the structures, r²SCAN+rVV10 converged them, and any other method is a single point on those. This sort of step missed our check against measurements. Against 6 measured barriers to the desorption of H₂ from Si, Ge and diamond, and of HCl and HBr from Ge, with zero-point terms added and the lowest of our mechanisms for each, r²SCAN+rVV10 was off by 0.33 eV on average (15% of their mean size), and too high in 4. On the same structures the error was 0.34 eV (15%) in HSE06-D3(BJ), 0.43 eV (19%) in rev-vdW-DF2, 0.49 eV (21%) in RPBE. Of 8 differences over 0.3 eV between those cases, r²SCAN+rVV10 had the right sign in 8, and was off by 0.63 eV (39%) on average. Most of the references rest on desorption peaks with an assumed prefactor, and are uncertain by about 15%. The largest misses, on diamond, are each for one mechanism. RPBE has no dispersion term, so can put a state that dispersion binds, as it does a large adsorbed molecule, far too high. The methods' agreement is therefore also counted without it."], "members": [{"member": "Cl* + H* → HCl(g), at neighbouring atoms of two dimers in one row (Ge–Cl and Ge–H)", "note": "Its own record lists a doubt.", "r²SCAN+rVV10": 1.74, "HSE06-D3(BJ)": 1.68, "rev-vdW-DF2": 1.45, "RPBE": 1.1}, {"member": "H* + H* → H₂(g), at neighbouring atoms of two dimers in one row (Ge–H and Ge–H)", "r²SCAN+rVV10": 1.02, "HSE06-D3(BJ)": 0.96, "rev-vdW-DF2": 0.68, "RPBE": 0.5}], "agreement": {"margin": 0.03, "all methods but RPBE": {"on_each_member's_sign": {"agree": 2, "disagree": 0}, "on_each_pair's_order": {"agree": 1, "disagree": 0}}, "all methods": {"on_each_member's_sign": {"agree": 2, "disagree": 0}, "on_each_pair's_order": {"agree": 1, "disagree": 0}}, "HSE06-D3(BJ) against r²SCAN+rVV10": {"on_each_member's_sign": {"agree": 2, "disagree": 0}, "on_each_pair's_order": {"agree": 1, "disagree": 0}, "mean_difference": -0.06, "mean_absolute_difference_as_percent_of_the_mean_size": 4.3, "mean_absolute_difference_in_changes_between_members_as_percent_of_their_mean_size": 0.0}, "rev-vdW-DF2 against r²SCAN+rVV10": {"on_each_member's_sign": {"agree": 2, "disagree": 0}, "on_each_pair's_order": {"agree": 1, "disagree": 0}, "mean_difference": -0.315, "mean_absolute_difference_as_percent_of_the_mean_size": 22.8, "mean_absolute_difference_in_changes_between_members_as_percent_of_their_mean_size": 6.9}, "RPBE against r²SCAN+rVV10": {"on_each_member's_sign": {"agree": 2, "disagree": 0}, "on_each_pair's_order": {"agree": 1, "disagree": 0}, "mean_difference": -0.58, "mean_absolute_difference_as_percent_of_the_mean_size": 42.0, "mean_absolute_difference_in_changes_between_members_as_percent_of_their_mean_size": 16.7}}}]}